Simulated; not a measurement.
{"formula": "YCu3Si2", "space_group": "C2/m", "property": "Bader charges", "method": {"name": "r²SCAN, with Bader's analysis of the density", "program": "our DFT code", "known_error": "In our tests on over 100 crystals, our DFT code's and VASP's mean charges of an element differed by 0.01 e in the median, and by about 0.3 e at most, in perchlorates, where our DFT code's match a calculation with all the electrons."}, "notes": ["Sites are numbered by element in the order of the structure's list, and are given only where an element's atoms differ by 0.05 e or more.", "A Bader charge is not an oxidation state: in a salt it's usually smaller, and in an alloy it also counts how the atoms share the space.", "Our own script averages the atoms' charges, and gives any maximum of the density on a bond between two like atoms of a non-metal or metalloid to those atoms.", "Electrons between the atoms, as in an electride, count as an atom's unless the density has a maximum there."], "values": {"mean_charges_e": {"Y": 1.7, "Cu": -0.22, "Si": -0.52}, "charges_of_unlike_sites_e": {"Cu1": -0.2, "Cu2": -0.21, "Cu3": -0.26, "Si1": -0.56, "Si2": -0.47}, "mean_basin_volumes_Å3": {"Y": 15.3, "Cu": 13.3, "Si": 17.8}}, "structure": {"cell": {"a": 14.559, "b": 3.89, "c": 7.098, "beta": 115.2}, "sites": [["Y", "4i", 0.1513, 0, 0.0706], ["Cu", "4i", 0.0365, 0, 0.3699], ["Cu", "4i", 0.3152, 0, 0.5513], ["Cu", "4i", 0.4044, 0, 0.3238], ["Si", "4i", 0.1906, 0, 0.6825], ["Si", "4i", 0.4805, 0, 0.8247]], "relaxed_in": "r²SCAN", "starting_structure": "a calculated one from the Alexandria database"}, "ground_state": {"method": "r²SCAN", "program": "our DFT code", "energy_above_hull_meV_per_atom": 56, "magnetic_order": "none"}, "run_times": {"this_property": ["Our DFT code, r²SCAN single point with Bader charges (12 atoms, 525 k-points): 25 s on 16 vCPUs (AMD EPYC)."]}}